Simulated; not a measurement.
{"formula": "ZnGa3ON3", "space_group": "P1", "property": "point defect", "of": {"defect": "Gd on Zn's site", "site": ["Zn", "1a", 0.6615, 0.8387, 0.7503]}, "method": {"name": "r²SCAN supercell at one k-point, searched from several starting structures in PBEsol, corrected for its size, and set against HSE06's band edges, with the 4f electrons of Gd held in the core, as many as Gd³⁺ has, but put in the valence for a final correction to the energy", "program": "VASP 6.6.1, with our DFT code for the band edges and the permittivity, and pydefect 0.10.1 for the correction", "known_error": "This sort of defect wasn't checked systematically, but donors' levels deeper than 0.1 eV were 0.4 eV from measured ones on average, and anion vacancies' 0.6 eV; any level at which the 4f shell of Gd gains or loses an electron is missing, and so is any charge that needs one; formation energies were 0.5 eV off for Schottky and Frenkel pairs, nearly all in halides, and a like calculation of neutral oxygen vacancies was 0.8 eV off. The correction for Gd's 4f electrons hasn't been checked against measurement."}, "notes": ["The remaining notes are on the crystal's structure and ground state.", "The gap of an oxide of Zn, Cd, In or tetravalent Sn in r²SCAN is often half the real one."], "caution": "Some of these results are doubtful; see the notes after them.", "structure": {"cell": {"a": 6.395, "b": 6.395, "c": 10.393, "alpha": 90.03, "beta": 90.05, "gamma": 119.99}, "sites": [["Zn", "1a", 0, 0, 0], ["Zn", "1a", 0.1609, 0.8238, 0.2469], ["Zn", "1a", 0.4902, 0.496, 0.4992], ["Zn", "1a", 0.6615, 0.8387, 0.7503], ["Ga", "1a", 0.1494, 0.3239, 0.7559], ["Ga", "1a", 0.1569, 0.3376, 0.2557], ["Ga", "1a", 0.1579, 0.8303, 0.7543], ["Ga", "1a", 0.4832, 0.9973, 0.0055], ["Ga", "1a", 0.4829, 0.487, 0.0044], ["Ga", "1a", 0.5011, 0.0031, 0.5057], ["Ga", "1a", 0.6481, 0.828, 0.2561], ["Ga", "1a", 0.6577, 0.3231, 0.7541], ["Ga", "1a", 0.6584, 0.3285, 0.2543], ["Ga", "1a", 0.983, 0.4841, 0.5039], ["Ga", "1a", 0.985, 0.0023, 0.5061], ["Ga", "1a", 0.9913, 0.4963, 0.0042], ["O", "1a", 0.1554, 0.8286, 0.4501], ["O", "1a", 0.4846, 0.4846, 0.7016], ["O", "1a", 0.6442, 0.8216, 0.9498], ["O", "1a", 0.9831, 1.0011, 0.1995], ["N", "1a", 0.1498, 0.326, 0.4403], ["N", "1a", 0.1599, 0.338, 0.9402], ["N", "1a", 0.16, 0.8228, 0.9407], ["N", "1a", 0.4841, 0.9993, 0.69], ["N", "1a", 0.4898, 0.4957, 0.1915], ["N", "1a", 0.4992, 0.0016, 0.1899], ["N", "1a", 0.6564, 0.3294, 0.9406], ["N", "1a", 0.6594, 0.3262, 0.4404], ["N", "1a", 0.6602, 0.8367, 0.441], ["N", "1a", 0.9837, 0.4865, 0.19], ["N", "1a", 0.9896, 0.4962, 0.6905], ["N", "1a", 0.9998, 0.9996, 0.6908]], "relaxed_in": "r²SCAN", "starting_structure": "a calculated one from the Open Quantum Materials Database"}, "values": {"host_band_gap_eV": 2.61, "stable_charges": [1, 0], "further_charges_may_be_stable": true, "transition_levels": [{"charges": "+1/0", "above_valence_band_eV": 2.58, "below_conduction_band_eV": 0.03, "kind": "shallow donor"}], "formation_energy_with_fermi_level_at_valence_band_top_eV": {"+1": 0.78, "0": 3.36}, "formation_energy_with_fermi_level_in_mid_gap_eV": 2.08, "growth_for_these_energies": {"chemical_potentials_from_elements_at_0_K_eV": {"Gd": -4.52, "Zn": 0.0}, "in_equilibrium_with": ["the phases into which the crystal would decompose, in its place", "elemental Zn", "solid GaN from the Materials Project", "solid ZnGaON from our own calculations", "solid Gd₃Ga₅O₁₂ from the Materials Project", "solid ZnGa₂O₄ from the Materials Project"]}}, "ground_state": {"method": "r²SCAN", "program": "our DFT code", "energy_above_hull_meV_per_atom": 32, "magnetic_order": "none"}, "notes_on_the_results": {"notes": ["Charges from +1 to −1 were calculated, in a supercell of 96 atoms whose images lie 11.1 Å apart. There, at one mean-value k-point, away from Γ, VASP relaxed twelve defect structures with PBEsol, and then, with r²SCAN, the best at each charge that the defect held. A relaxation stops, often at its first step in the second functional, once it is predicted to gain under 4 meV more in the first or 8 meV in the second, and that gain is counted. One that runs out of steps may have up to 50 meV left. The size correction (after Kumagai and Oba) uses a static permittivity of 9.6 to 10.9 by axis. Of three sites it is on the one that is lowest at a charge of +1, by 0.08 and 0.35 eV in PBEsol. Its other charges were started only there, and on another site its levels may differ. Of the four sites that Zn has, only three were calculated.", "Aligned by the mean electrostatic potential, HSE06's valence-band top lies 0.64 eV below r²SCAN's, and its conduction-band bottom 0.30 eV above r²SCAN's, whose gap is 1.67 eV with the supercell's settings. Unless it is said below, a deep level stays put while those edges move, so its depth changes by that edge's shift.", "The level (+1/0) is shallow: no deeper state of its electron was found by a search that began in PBEsol, and a hydrogen-like model with a calculated band mass of 0.19 free-electron masses binds it by roughly 0.026 eV.", "At a charge of +1, it has 2 O at 2.15 to 2.20 Å and 2 N at 2.20 Å, where Zn had 2 N at 1.97 Å and 2 O at 2.02 to 2.08 Å.", "By these energies the crystal can't form from N₂ and O₂ at 1000 K and 1 bar (−1.03 eV for N and −1.10 eV for O), so, of the growths that its competing phases allow, the one that needs the least of those gases is taken, whether or not it is the best. These energies put the crystal 32 meV per atom above its competing phases of other formulas, so it is taken as level with them, which narrows the chemical potentials' range or fixes them.", "The 4f electrons of Gd are held in the core, so any band edge, level or trapping that they would bring is left out. But the competing phases have those electrons in the valence. So VASP repeated the finished supercell that way at a charge of +1, with the atoms held and seven more unpaired electrons, and likewise the ferromagnetic metal. That moved the formation energy by +0.31 eV at +1, which the energies here include. The change at +1 is taken to hold at a charge of 0 too, where Gd's own state is much the same. At a charge of −1 the extra electrons spread widely from each of the search's usual starting structures that settled in PBEsol, whose conduction band lies too low. So four distorted starting structures were relaxed again at a k-point where that band lies 0.74 eV higher. None gave a settled structure with those electrons localised in the gap. A DX centre isn't ruled out.", "Only the nearest neighbours are listed, so longer bonds may be left out. HSE06 often makes so wide a gap too narrow, by a few tenths of an eV or, in the widest, by over 2 eV, so levels may lie further from one edge or both than is given, and one just inside the true gap may be missed. The edges' error also passes into the formation energies of charged states, and of those with a shallow or localised carrier."]}, "run_times": {"this_property": ["Our DFT code, r²SCAN single point (32 atoms, 32 k-points): 27 s on 4 vCPUs (Intel Xeon 6975P-C).", "Our DFT code, HSE06 single point (32 atoms, 32 k-points): 8.1 min on 16 vCPUs (AMD EPYC).", "Our DFT code, r²SCAN single point with band energies (32 atoms, 60 k-points, bands at 4 k-points): 56 s on 16 vCPUs (Intel Xeon).", "Our DFT code, r²SCAN DFPT Γ-point phonons, permittivity and Born charges with their ground state (32 atoms, 60 k-points, 120-point k-mesh for the density and further k-points of its own for the field's response): 13 min on 16 vCPUs (AMD EPYC).", "pydefect, finite-size charge corrections, 12 runs: 2 to 4 s each on 4 vCPUs, summing to 29 s.", "Its runs, timed or not, include those on the perfect crystal, and any on an element, but not those behind its hull of competing phases."]}}